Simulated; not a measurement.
{"formula": "Ti3TeS8", "space_group": "R-3m", "property": "band gap under pressure", "method": {"name": "r²SCAN+rVV10, from cells of slightly less and more volume with the shape and atoms relaxed, at 0 K", "program": "dft", "known_error": "In our tests of r²SCAN on nine mostly stiff crystals without moments, the gap's dE/d ln V was on average 1.0 eV from the measured one and its dE/dP 7 meV per GPa, though a soft crystal's error per GPa can be many times that."}, "notes": ["Its molecules, chains or layers are only weakly bound to one another, so the modulus, and any slope per GPa, is rough.", "The slopes leave out spin–orbit coupling, which can change them.", "The remaining notes are on the crystal's structure and ground state.", "Without spin–orbit coupling, a narrow gap in r²SCAN+rVV10 of a compound of Sb, Te, Hg or Tl can be too wide as well as too narrow."], "values": {"gap_slope_with_pressure_meV_per_GPa": -66.7, "gap_slope_with_log_volume_eV": 1.9, "least_direct_gap_slope_with_log_volume_eV": 4.93, "hydrostatic_bulk_modulus_GPa": 28.4}, "structure": {"cell": {"a": 7.069, "c": 17.687}, "sites": [["Ti", "9d", 0.5, 0, 0.5], ["Te", "3b", 0, 0, 0.5], ["S", "6c", 0, 0, 0.2442], ["S", "18h", 0.1582, 0.8418, 0.0871]], "relaxed_in": "r²SCAN+rVV10", "starting_structure": "a calculated one from the Alexandria database"}, "ground_state": {"method": "r²SCAN+rVV10", "program": "dft", "energy_above_hull_meV_per_atom": 60, "band_gap_eV": 0.6, "band_gap_with_spin_orbit_eV": 0.6, "magnetic_order": "none"}, "notes_on_the_results": {"notes": ["With 2% less and more volume (steps of 0.02 in ln V), and the shape and atoms relaxed, the pressure changes by +0.64 and −0.50 GPa, which is a bulk modulus of 28.4 GPa. Each 1% of volume changes a by 0.11% and c by 0.77%.", "The r²SCAN+rVV10 gap changes by −39 meV when squeezed and by +36 meV when stretched, so dE/d ln V is 1.90 eV and dE/dP is −66.7 meV per GPa.", "The least direct gap changes by −102 meV when squeezed and by +95 meV when stretched, so its dE/d ln V is 4.93 eV and its dE/dP is −173.3 meV per GPa.", "The remaining notes are on the crystal's structure and ground state.", "The crystal's relaxation began in space group C2/m with 12 atoms in the primitive cell, and ended within 0.03 Å of the higher symmetry of space group R-3m."]}, "run_times": {"this_property": ["r²SCAN+rVV10 relaxation in a fixed cell, 7 runs (12 atoms, 144 k-points): from 10 s (2 steps) to 18 s (5 steps) on 16 vCPUs (AMD EPYC), summing to 88 s.", "r²SCAN+rVV10 single point with band energies, 3 runs (12 atoms, bands at 24 k-points): from 7 s to 9 s (both of those: 108 k-points) on 16 vCPUs (AMD EPYC), summing to 23 s.", "Together these used 30 vCPU-minutes."]}}